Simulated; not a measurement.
{"formula": "MgTe2", "space_group": "Pa-3", "property": "point defect", "of": {"defect": "Sb on Te's site"}, "method": {"name": "HSE06 supercell at one k-point, with the atoms held where r²SCAN+rVV10 left them after a search in PBEsol, and corrected for its size", "program": "VASP 6.6.1, with our DFT code for the band gap and the permittivities, and pydefect 0.10.1 for the correction", "known_error": "Only two deep acceptors' levels were checked, which were 0.06 and 0.13 eV deeper than measured."}, "notes": ["Charges from +1 to −1 were calculated, in a supercell of 48 atoms whose images lie 12.2 Å apart. There, at one mean-value k-point, away from Γ, VASP relaxed seven defect structures with PBEsol, and then, with r²SCAN+rVV10, the best at each charge that the defect held. A relaxation stops, often at its first step in the second functional, once it is predicted to gain under 4 meV more in the first or 8 meV in the second, and that gain is counted. One that runs out of steps may have up to 50 meV left. The size correction (after Kumagai and Oba) uses a static permittivity of 12.5.", "Only the nearest neighbours are listed, so longer bonds may be left out.", "The remaining notes are on the crystal's structure and ground state.", "The gap in r²SCAN+rVV10 is typically 20 to 30% too narrow, by our tests."], "caution": "Some of these results are doubtful; see the notes after them.", "values": {"host_band_gap_eV": 1.82, "stable_charges": [0, -1], "transition_levels": [{"charges": "0/-1", "above_valence_band_eV": null, "below_conduction_band_eV": null}]}, "structure": {"cell": {"a": 7.044}, "sites": [["Mg", "4a", 0, 0, 0], ["Te", "8c", 0.3868, 0.3868, 0.3868]], "relaxed_in": "r²SCAN+rVV10", "starting_structure": "a measured one from the Crystallography Open Database"}, "ground_state": {"method": "r²SCAN+rVV10", "program": "our DFT code", "energy_above_hull_meV_per_atom": 0, "magnetic_order": "none"}, "notes_on_the_results": {"notes": ["VASP then ran HSE06 on two of the defect's structures and on the perfect cell, with the atoms held. Those are the states that were stable in r²SCAN or might become so, and the hybrid hasn't tested any other charge. The valence-band top is the perfect cell's highest level, moved by r²SCAN's step from its k-point to the true top, and the gap of 1.8 eV is HSE06's by our DFT code. These values leave out spin–orbit coupling, which narrows the ground state's gap by 0.07 eV.", "A carrier that is widely spread in r²SCAN isn't shown to be localised in the hybrid. In so small a cell its exchange with itself and the size correction then make its level too deep, so that isn't settled. In our tests such acceptors came out 0.15 to 0.35 eV deeper than measured.", "As the Fermi level rises through the gap, the defect's charge goes from 0 to −1. (0/−1) isn't settled, and came out 0.62 eV above the valence-band top and 1.20 eV below the conduction-band bottom. No positive state was found to be stable in the gap.", "Counting from the valence-band top, the study from r²SCAN+rVV10's energies, in the same gap, has (0/−1) at 0.42 eV.", "At a charge of −1, it has 1 Te at 2.79 Å and 3 Mg at 2.87 Å, where Te had 1 Te at 2.76 Å and 3 Mg at 2.95 Å. At a charge of 0, with one unpaired electron and 44% of the atoms' spin on one Sb, it has 1 Te at 2.77 Å and 3 Mg at 2.89 to 3.00 Å, where Te had 1 Te at 2.76 Å and 3 Mg at 2.95 Å."]}, "run_times": {"this_property": ["Our DFT code, r²SCAN single point, 2 runs (12 atoms): 5 s (32 k-points) and 13 s (108 k-points) on 4 vCPUs.", "Our DFT code, r²SCAN single point with band energies, 3 runs (12 atoms): from 7 s (32 k-points, bands at 9 k-points) to 11 s (32 k-points, bands at 33 k-points) on 4 vCPUs, summing to 26 s.", "Our DFT code, HSE06 single point with band energies (12 atoms, 54 k-points, bands at 1 k-point): 61 s on 16 vCPUs (AMD EPYC).", "Our DFT code, r²SCAN DFPT Γ-point phonons, permittivity and Born charges with their ground state (12 atoms, 5×5×5 k-mesh, further k-points of its own for the field's response): 54 s on 16 vCPUs (AMD EPYC).", "pydefect, finite-size charge corrections, 8 runs: 2 to 3 s each on 4 vCPUs (AMD EPYC), summing to 22 s.", "Its runs, timed or not, include those on the perfect crystal, and the semilocal search for the defect's structures."]}}